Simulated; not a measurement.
{"series": "elimination from an adsorbed fragment, as the site's atoms change (reaction: BH₂* + H* → BH* + H₂(g); crystal: Si; face: (110); cover of the other sites: H; site: two bonded surface atoms)", "what_changes": "the site's atoms", "about": "These values are gathered from the members' own records, and the series may have further members that aren't given here. A pair of members is compared in the methods that have both. The methods disagree on it if two put it in opposite orders, each by more than any stated margin, and it's otherwise too close to tell if one is within that margin. Signs are counted likewise. A percentage is null where the mean size is within the margin. Agreement between methods doesn't show that they're right.", "quantities": [{"quantity": "the reaction energy, in eV", "methods_and_checks": [{"for": ["at two bonded surface atoms (Ge–BH₂ and Ge–H)"], "about": "Plane-wave PAW DFT on slabs in VASP 6.6.1, with no zero-point terms. A learned potential proposed the structures, r²SCAN+rVV10 converged them, and any other method is a single point on those. This sort of step hasn't been checked against measurements. Where 17 of our saddles' energies from the gas were set against experiments, mostly for small molecules on silicon and metals, r²SCAN+rVV10 was off by 0.38 eV on average (70% of their mean size), and too low in 16. On the same structures the error was 0.30 eV (55%) in rev-vdW-DF2, 0.28 eV (51%) in RPBE. These checks, and any counts of repeated searches, are from calculations in our DFT code, another code. On our DFT code's structures for 81 cases, VASP's barriers and energies differed from that code's by a mean 0.016 eV in r²SCAN+rVV10 (1.4% of their mean size), by 0.009 eV or less in HSE06-D3(BJ) and RPBE (under 1%), and by 0.031 eV in rev-vdW-DF2 (3%). In the 38 quickest of 64 cases that were repeated whole, r²SCAN+rVV10's values differed by a median 0.013 eV (1%). But three of those searches ended with another path or site, and had values up to fourfold, or 1.5 eV, apart. RPBE has no dispersion term, so can put a state that dispersion binds, as it does a large adsorbed molecule, far too high. The methods' agreement is therefore also counted without it."}, {"for": ["at two bonded surface atoms (Si–BH₂ and Si–H)"], "about": "Plane-wave PAW DFT on slabs in VASP 6.6.1, with no zero-point terms. A learned potential proposed the structures, r²SCAN+rVV10 converged them, and any other method is a single point on those. This sort of step hasn't been checked against measurements. Where 17 of our saddles' energies from the gas were set against experiments, mostly for small molecules on silicon and metals, r²SCAN+rVV10 was off by 0.38 eV on average (70% of their mean size), and too low in 16. On the same structures the error was 0.30 eV (55%) in rev-vdW-DF2, 0.28 eV (51%) in RPBE. These checks, and any counts of repeated searches, are from calculations in our DFT code, another code. On our DFT code's structures for 81 cases, VASP's barriers and energies differed from that code's by a mean 0.016 eV in r²SCAN+rVV10 (1.4% of their mean size), by 0.009 eV or less in HSE06-D3(BJ) and RPBE (under 1%), and by 0.031 eV in rev-vdW-DF2 (3%). In the 38 quickest of 64 cases that were repeated whole, r²SCAN+rVV10's values differed by a median 0.013 eV (1%). But three of those searches ended with another path or site, and had values up to fourfold, or 1.5 eV, apart. RPBE has no dispersion term, so can put a state that dispersion binds, as it does a large adsorbed molecule, far too high. The methods' agreement is therefore also counted without it. A value “on a cluster” is a hybrid's on the slab, corrected to the named method on a cluster that is cut from it, and so isn't independent of that hybrid's."}], "members": [{"member": "at two bonded surface atoms (Ge–BH₂ and Ge–H)", "r²SCAN+rVV10": 1.57, "HSE06-D3(BJ)": 1.71, "rev-vdW-DF2": 1.34, "RPBE": 1.17}, {"member": "at two bonded surface atoms (Si–BH₂ and Si–H)", "note": "Its own record lists a doubt.", "r²SCAN+rVV10": 1.89, "CCSD(T) on a cluster": 2.07, "HSE06-D3(BJ)": 2.04, "rev-vdW-DF2": 1.76, "RPBE": 1.61, "ωB97M-V on a cluster": 2.15}], "agreement": {"margin": 0.03, "all methods but RPBE and CCSD(T) on a cluster and ωB97M-V on a cluster": {"on_each_member's_sign": {"agree": 2, "disagree": 0}, "on_each_pair's_order": {"agree": 1, "disagree": 0}}, "all methods": {"on_each_member's_sign": {"agree": 2, "disagree": 0}, "on_each_pair's_order": {"agree": 1, "disagree": 0}}, "HSE06-D3(BJ) against r²SCAN+rVV10": {"on_each_member's_sign": {"agree": 2, "disagree": 0}, "on_each_pair's_order": {"agree": 1, "disagree": 0}, "mean_difference": 0.145, "mean_absolute_difference_as_percent_of_the_mean_size": 8.4, "mean_absolute_difference_in_changes_between_members_as_percent_of_their_mean_size": 3.1}, "rev-vdW-DF2 against r²SCAN+rVV10": {"on_each_member's_sign": {"agree": 2, "disagree": 0}, "on_each_pair's_order": {"agree": 1, "disagree": 0}, "mean_difference": -0.18, "mean_absolute_difference_as_percent_of_the_mean_size": 10.4, "mean_absolute_difference_in_changes_between_members_as_percent_of_their_mean_size": 31.3}, "RPBE against r²SCAN+rVV10": {"on_each_member's_sign": {"agree": 2, "disagree": 0}, "on_each_pair's_order": {"agree": 1, "disagree": 0}, "mean_difference": -0.34, "mean_absolute_difference_as_percent_of_the_mean_size": 19.7, "mean_absolute_difference_in_changes_between_members_as_percent_of_their_mean_size": 37.5}}}]}